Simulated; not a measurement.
{"formula": "Ca3Tl5", "space_group": "Cmcm", "property": "electric field gradients and quadrupole couplings", "method": {"name": "r²SCAN", "program": "dft", "known_error": "In our tests on 74 crystals, 83 quadrupole couplings of various elements lay typically 10% from the measured ones, and within 25% four times in five, though small ones can be far off."}, "notes": ["The gradients are for atoms at rest. Vzz is the tensor's principal value of largest size. A coupling is the size of eQVzz/h, for the isotope's tabulated quadrupole moment Q (Stone, IAEA, INDC(NDS)-0833, 2021). A site's number counts its element's sites in the structure's order.", "Spin–orbit coupling is left out, which can move the gradients at and beside Tl. In our tests it moved some heavy elements' by next to nothing, and Bi's in Bi₂Se₃ by over half.", "We haven't compared a gradient at Tl1, Tl2 and Tl3 with measurement, so the known error doesn't cover it."], "caution": "Some of these results are doubtful; see the notes after them.", "values": {"sites": {"Ca1": {"Vzz_1e21_V_per_m2": -0.09, "asymmetry": 0.93, "Vzz_axis": "along c", "isotope": "43Ca", "quadrupole_coupling_size_MHz": 0.085, "highest_NQR_line_MHz": 0.017}, "Ca2": {"Vzz_1e21_V_per_m2": -0.48, "asymmetry": 0.97, "isotope": "43Ca", "quadrupole_coupling_size_MHz": 0.47, "highest_NQR_line_MHz": 0.091}, "Tl1": {"Vzz_1e21_V_per_m2": 10.1, "asymmetry": 0.03}, "Tl2": {"Vzz_1e21_V_per_m2": -9.05, "asymmetry": 0.77}, "Tl3": {"Vzz_1e21_V_per_m2": 22.1, "asymmetry": 0.22}}}, "structure": {"cell": {"a": 10.277, "b": 8.344, "c": 10.657}, "sites": [["Ca", "4c", 0, 0.0805, 0.25], ["Ca", "8e", 0.2854, 0, 0], ["Tl", "4c", 0, 0.4739, 0.25], ["Tl", "8f", 0, 0.2046, 0.5342], ["Tl", "8g", 0.2142, 0.7612, 0.25]], "relaxed_in": "r²SCAN", "starting_structure": "a calculated one from the Materials Project"}, "ground_state": {"method": "r²SCAN", "program": "dft", "energy_above_hull_meV_per_atom": 1, "magnetic_order": "none"}, "notes_on_the_results": {"notes": ["At Tl1, Tl2 and Tl3, a coarser mesh of k-points may change the gradient by up to a quarter, or by 0.04 × 10²¹ V/m² where it is small.", "Where the asymmetry is near 1, Vzz's sign and axis say little."]}, "run_times": {"this_property": ["r²SCAN single point with electric field gradients, 2 runs (16 atoms): 13 s (192 k-points) and 29 s (500 k-points) on 16 vCPUs (AMD EPYC)."]}}